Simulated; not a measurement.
{"formula": "K3Y2ScO6", "space_group": "C2/m", "property": "band gap", "method": {"name": "HSE06, without phonons or spin–orbit coupling, but for the values that name the coupling", "program": "dft", "known_error": "In our tests on crystals other than halides to which it gave 4 to 6 eV, HSE06 missed 14 measured band gaps by 0.4 eV on average, nearly always too narrow, and 28 edges of absorption by as much, either way."}, "notes": ["Coordinates of k are in the reciprocal axes of the conventional cell."], "structure": {"cell": {"a": 5.848, "b": 10.13, "c": 6.467, "beta": 107.52}, "sites": [["K", "2a", 0, 0, 0], ["K", "4g", 0, 0.3357, 0], ["Y", "4h", 0, 0.1668, 0.5], ["Sc", "2d", 0, 0.5, 0.5], ["O", "4i", 0.2421, 0, 0.6829], ["O", "8j", 0.2204, 0.3406, 0.6834]], "relaxed_in": "r²SCAN", "starting_structure": "a calculated one from the Alexandria database"}, "values": {"band_gap_eV": 5.5, "gap_type": "indirect", "valence_top_at": "Γ", "conduction_bottom_at": "zone-boundary point k = (0, 1, 0)", "least_direct_gap_eV": 5.64, "least_direct_gap_at": "zone-boundary point k = (0.5, 0.5, −0.5)", "band_gap_with_spin_orbit_eV": 5.48}, "ground_state": {"method": "r²SCAN", "program": "dft", "energy_above_hull_meV_per_atom": 13, "band_gap_eV": 4.4, "magnetic_order": "none"}, "notes_on_the_results": {"notes": ["The gap with spin–orbit coupling is HSE06's, less the 0.02 eV that the coupling takes from the gap in r²SCAN on this structure."]}, "run_times": {"this_property": ["HSE06 single point with band energies (12 atoms, 30 k-points, bands at 6 k-points): 7 s on 16 vCPUs (AMD EPYC).", "r²SCAN+SOC single point with band energies (12 atoms, 60 k-points, with a search for the band edges over many further k-points): 12 s on 16 vCPUs (AMD EPYC).", "Together these used 5.1 vCPU-minutes.", "Of these, the runs added for a study of the band edges with spin–orbit coupling (methods run: r²SCAN+SOC) used 3.2 vCPU-minutes.", "A calculation may also rest on runs that weren't added for it."]}}